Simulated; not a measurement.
{"formula": "Y6Mg23Sb", "space_group": "Fm-3m", "property": "optical response and colour of a metal", "method": {"name": "r²SCAN", "program": "dft", "known_error": "In our tests on 21 metals, its reflectance near 633 nm missed the measured one by 4 percentage points in the median, but by 19 to 28 in copper, TiN and AuAl₂, and in an earlier test by 38 in VN."}, "notes": ["The spectrum is that of independent particles, without local fields or spin–orbit coupling. The free electrons' damping isn't calculated, but taken as 0.1 eV. The transitions between bands are smeared by 0.1 eV, and their lifetimes, which would smooth peaks and dips, are left out.", "A reflectance is a flat surface's at normal incidence, and the colour is that of its mirror reflection in daylight. They and ε are means over polarisations. The film is free-standing and has that mean ε, and the sunlight is AM1.5G. The sphere is far smaller than the wavelength, and a value for a range is a mean over photon energy. The dip is the lowest clear local minimum from 390 to 750 nm, and its place is only rough.", "The lowest plasmon is taken as the first energy at which ε₁ rises through zero with an ε₂ under 2, or under 5 if that zero is sharp. The strongest peak of energy loss can lie far higher. Over 8 eV ε₁ often grazes zero, so the plasmon can be many eV wide, and another zero could have counted. Its energy hasn't been tested against measurement."], "values": {"unscreened_plasma_energy_of_free_electrons_eV": 2.47, "lowest_plasmon_eV": 11.47, "interband_onset_eV": null, "reflectance_percent": {"450 nm": 68, "550 nm": 65, "633 nm": 64, "650 nm": 63}, "permittivity_at_633_nm": {"ε1": -8.9, "ε2": 21}, "dip_in_reflectance": {"wavelength_nm": 700, "reflectance_percent": 62}, "interband_ε2": {"0.5 eV": 96, "0.75 eV": 79, "1 eV": 51, "1.25 eV": 40, "1.5 eV": 22, "2 eV": 21, "3 eV": 8.8, "5 eV": 2.8}, "plasmonic_quality_−ε1/ε2_at_633_nm": 0.42, "colour_CIELAB": {"L*": 84, "a*": 0, "b*": -2, "C*": 2}, "sunlight_absorbed_by_an_opaque_piece_percent": 32, "daylight_through_a_10_nm_film_percent": 22, "absorption_of_a_small_sphere_in_water_um2_per_um3": {"400 to 700 nm": 16, "700 to 1350 nm": 4.4}, "mean_interband_ε2_from_800_to_2500_nm": 56}, "structure": {"cell": {"a": 14.349}, "sites": [["Y", "24e", 0.2892, 0, 0], ["Mg", "4a", 0, 0, 0], ["Mg", "24d", 0, 0.25, 0.25], ["Mg", "32f", 0.1219, 0.1219, 0.1219], ["Mg", "32f", 0.3315, 0.3315, 0.3315], ["Sb", "4b", 0.5, 0.5, 0.5]], "relaxed_in": "r²SCAN", "starting_structure": "a guess, made by putting other elements into another crystal's structure, and relaxing or resizing it with learned potentials"}, "ground_state": {"method": "r²SCAN", "program": "dft", "energy_above_hull_meV_per_atom": 0, "magnetic_order": "none"}, "notes_on_the_results": {"notes": ["The mean ε₁ first rises through zero at 0.39 eV, but with an ε₂ of 116 that is too damped to count as a plasmon. The lowest zero that is sharp, or has little loss, is the plasmon at 11.47 eV.", "The mean ε₂ of the transitions between bands is already over 1 at 0.3 eV, the lowest energy that is looked at, so no onset is given. A clear window, in which it stays under 1 just above the plasmon, is looked for only where the plasmon lies under 5 eV.", "The absorption of a small sphere of it in water has no strong, clear peak between 0.5 and 5 eV, but rises to 185 μm² per μm³ by 5 eV. The sphere's plasmon needs ε₁ near −3.5 and a small ε₂."]}, "run_times": {"this_property": ["r²SCAN single point with independent-particle optics (30 atoms, 5×5×5 k-mesh, 391 bands, k·p interpolation between the k-points): 91 s on 16 vCPUs (Intel Xeon)."]}}